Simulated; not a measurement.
{"formula": "In3AlTe4", "space_group": "Pmn2_1", "property": "electric field gradients and quadrupole couplings", "method": {"name": "r²SCAN+rVV10", "program": "dft", "known_error": "In our tests on 74 crystals, 83 quadrupole couplings of various elements lay typically 10% from the measured ones, and within 25% four times in five, though small ones can be far off."}, "notes": ["The gradients are for atoms at rest. Vzz is the tensor's principal value of largest size. A coupling is the size of eQVzz/h, for the isotope's tabulated quadrupole moment Q (Stone, IAEA, INDC(NDS)-0833, 2021). A site's number counts its element's sites in the structure's order.", "Spin–orbit coupling is left out, which can move the gradients at and beside In and Te. In our tests it moved some heavy elements' by next to nothing, and Bi's in Bi₂Se₃ by over half."], "structure": {"cell": {"a": 11.53, "b": 6.753, "c": 6.721}, "sites": [["In", "2a", 0, 0.2475, 0], ["In", "4b", 0.2498, 0.2788, 0.4694], ["Al", "2a", 0, 0.8214, 0.4313], ["Te", "2a", 0, 0.2017, 0.5179], ["Te", "2a", 0, 0.7712, 0.0416], ["Te", "4b", 0.2153, 0.7179, 0.5252]], "relaxed_in": "r²SCAN+rVV10", "starting_structure": "a calculated one from the Alexandria database"}, "values": {"sites": {"In1": {"Vzz_1e21_V_per_m2": 3.26, "asymmetry": 0.68, "isotope": "115In", "quadrupole_coupling_size_MHz": 60.9, "highest_NQR_line_MHz": 9.76}, "In2": {"Vzz_1e21_V_per_m2": -5.67, "asymmetry": 0.24, "isotope": "115In", "quadrupole_coupling_size_MHz": 106, "highest_NQR_line_MHz": 17.6}, "Al": {"Vzz_1e21_V_per_m2": 1.06, "asymmetry": 0.33, "Vzz_axis": "at 56° to its shortest bond (to Te)", "isotope": "27Al", "quadrupole_coupling_size_MHz": 3.76, "highest_NQR_line_MHz": 1.1}, "Te1": {"Vzz_1e21_V_per_m2": 29.5, "asymmetry": 0.63}, "Te2": {"Vzz_1e21_V_per_m2": 29.8, "asymmetry": 0.63}, "Te3": {"Vzz_1e21_V_per_m2": 16.8, "asymmetry": 0.58}}}, "ground_state": {"method": "r²SCAN+rVV10", "program": "dft", "energy_above_hull_meV_per_atom": 111, "magnetic_order": "none"}, "notes_on_the_results": {"notes": ["By Löwdin's projections, Al's p orbital along the axis of Vzz holds 0.58 electrons, and the two across it 0.62 each on average. These counts move charge from anions to cations, so they compare only between sites with like neighbours, and to about 0.03 electron. In our tests an imbalance of under 0.2 electron followed the gradient poorly.", "At In1, In2, Te1, Te2 and Te3, a coarser mesh of k-points may change the gradient by up to a quarter, or by 0.04 × 10²¹ V/m² where it is small."]}, "run_times": {"this_property": ["r²SCAN+rVV10 single point with electric field gradients, 2 runs (16 atoms): 35 s (180 k-points) and 48 s (392 k-points) on 16 vCPUs (AMD EPYC).", "r²SCAN+rVV10 single point (16 atoms, 180 k-points): 39 s on 16 vCPUs (AMD EPYC).", "Together these used 33 vCPU-minutes."]}}